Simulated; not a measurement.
{"formula": "Sc5Sb4Te", "space_group": "I4/m", "property": "relaxed structure and formation energy", "method": {"name": "r²SCAN+rVV10", "program": "our DFT code", "known_error": "On compounds with a large volume per atom in our tests, it missed measured formation enthalpies by 0.06 eV per atom and volumes by 1.7% on average. Its competing phases and elements may have used one too. Put on one zero, their energies agreed within 0.13 meV per atom in nine of ten, but about one magnetic run in fifty ended in another state."}, "notes": ["A learned potential took the relaxation's first steps, and DFT finished it. No distortion of lower symmetry was looked for, except any that an order of spins or orbitals brings, so the crystal may be unstable against one.", "The values with spin–orbit coupling rest on a further run, with no atom moved. All the others leave it out.", "The hull is built from a list of measured and predicted phases of these elements, in the same method. Most of those were relaxed by a learned potential and then loosely by DFT, which in a few left the potential's cell as it was.", "In our tests the cohesive energies of 22 transition metals missed by 0.4 eV per atom on average, and a compound carries its elements' errors in proportion.", "The states at the Fermi level are averaged over about 0.1 eV.", "A label such as Sc1 counts that element's sites, in the structure's order.", "The formation energy is relative to hcp Sc (ferromagnetic in r²SCAN+rVV10, unlike the real metal; the moments lower it by about 40 meV per atom), rhombohedral Sb and trigonal Te."], "structure": {"cell": {"a": 9.265, "c": 5.855}, "sites": [["Sc", "2a", 0, 0, 0], ["Sc", "8h", 0.194, 0.3985, 0], ["Sb", "8h", 0.1018, 0.7014, 0], ["Te", "2b", 0, 0, 0.5]], "relaxed_in": "r²SCAN+rVV10", "before_relaxation": {"source": "a guess, made by putting other elements into another crystal's structure, and relaxing or resizing it with learned potentials", "space_group": "I4/m", "cell": {"a": 9.325, "c": 5.896}, "sites": [["Sc", "2a", 0, 0, 0], ["Sc", "8h", 0.1917, 0.3991, 0], ["Sb", "8h", 0.1034, 0.7026, 0], ["Te", "2b", 0, 0, 0.5]]}}, "values": {"formation_energy_eV_per_atom": -1.197, "energy_above_hull_meV_per_atom": 2, "cohesive_energy_eV_per_atom": 4.67, "band_gap_eV": 0.0, "states_at_fermi_level_per_eV_per_atom": 0.26, "unenhanced_sommerfeld_coefficient_mJ_per_K2_per_mol_of_atoms": 0.61, "density_g_per_cm3": 5.55, "volume_Å3_per_atom": 25.13, "magnetic_order": "none", "formation_energy_with_spin_orbit_eV_per_atom": -1.196, "band_gap_with_spin_orbit_eV": 0.0, "states_at_fermi_level_with_spin_orbit_per_eV_per_atom": 0.26, "dimensions_of_bonding": 3, "is_polar": false, "nearest_neighbours_Å": {"Sc–Sb": 2.89, "Sc–Te": 2.93}, "neighbours": {"Sc1": "4 Sb at 2.92 Å and 2 Te at 2.93 Å", "Sc2": "5 Sb (1 at 2.89, 1 at 2.91 and 3 at 2.93 Å) and 1 Te at 2.99 Å", "Sb": "6 Sc at 2.89 to 2.93 Å [octahedron]", "Te": "6 Sc (2 at 2.93 and 4 at 2.99 Å) [TeSc₆ octahedron]"}, "lowest_mixture_of_other_formulas": [{"formula": "Sc6Sb5Te", "space_group": "C2/m", "share_of_atoms": 0.8, "formation_energy_eV_per_atom": -1.189, "structure_is_from": "Alexandria"}, {"formula": "Sc3Sb2Te", "space_group": "P6_3/mmc", "share_of_atoms": 0.2, "formation_energy_eV_per_atom": -1.24, "structure_is_by_analogy": true}], "energy_above_that_mixture_meV_per_atom": 2}, "notes_on_the_results": {"notes": ["An estimate puts this formula's other structure higher. It rests on a stored DFT result in VASP's r²SCAN, shifted by a fit to the scale of our DFT code's r²SCAN+rVV10. Only the shift depends on a structure that a learned potential relaxed. The nearest is in space group Immm, and is estimated to lie about 5 meV per atom higher.", "The relaxed crystal is itself among the listed phases, one built by analogy with a form of Sc₅Bi₄Te.", "No lower state came from starting with parallel spins."]}, "run_times": {"relaxation_and_ground_state": ["The learned potential PET-MAD, first guess at the structure, which DFT may not use (10 atoms): 12 s on 4 vCPUs (AMD EPYC).", "Our DFT code, r²SCAN+rVV10 single point, 2 runs (10 atoms): 8 s (160 k-points, light settings) and 12 s (32 k-points, spin-polarised) on 4 vCPUs (AMD EPYC).", "Our DFT code, r²SCAN+rVV10 single point, 3 runs (10 atoms): from 8 s to 8 s (both of those: 160 k-points, spin-polarised, light settings) on 16 vCPUs (AMD EPYC), summing to 24 s.", "Our DFT code, r²SCAN+rVV10 relaxation (10 atoms, 160 k-points, 4 steps): 8 s on 16 vCPUs (AMD EPYC).", "Our DFT code, r²SCAN+rVV10 single point with band energies (10 atoms, 180 k-points, bands at 125 k-points): 9 s on 16 vCPUs (AMD EPYC).", "Our DFT code, r²SCAN+rVV10 single point with density of states (10 atoms, 5×5×5 k-mesh, 10×10×10 k-mesh for the density of states): 11 s on 16 vCPUs (AMD EPYC).", "Our DFT code, r²SCAN+rVV10+SOC single point with density of states (10 atoms, 5×5×5 k-mesh, 10×10×10 k-mesh for the density of states): 34 s on 16 vCPUs (AMD EPYC).", "Together these used 25 vCPU-minutes."]}}